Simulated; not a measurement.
{"material": "amorphous SiO₂/largely crystalline HfO₂ with an oxide layer of 75% Ga and 25% C", "family": "dipole layers between amorphous silica and largely crystalline hafnia", "design": {"dopant": "C", "codopant": "Ga", "share": 75}, "added_cations_1e14_per_cm2": {"C": 1.81, "Ga": 5.44}, "method": "Learned potentials made this structure. NEP89 quenched the two films, and PET-MAD relaxed them, and then, with every mass set to 25 u, melted the middle of the stack at 5000 K, held it at 3200 K for 4.5 ps, cooled it to 1400 K in 9 ps and then to 100 K, and relaxed it. r²SCAN at 500 eV (PAW, Γ point, dipole correction) then relaxed it for up to 12 steps, towards 0.12 eV/Å. Atoms tagged 0 stayed where the potentials put them, and those tagged 2 moved as one body. The undoped stacks' and crystalline oxides' values were calculated beforehand in the DFT code, with the same PAW files. A threshold shift is the vacuum step of a blank, which is the same stack with a layer of HfO₂, less this stack's. In trials with C alone, no chain of bonds joined the silica to the hafnia in 12 of 16 cells. The shift of such a cell is that of two separate faces with the oxide between them, and not of a bonded gate stack. About half of the carbon was free CO₂.", "check_against_measurements": "This method missed its check: for six elements, differences between mean shifts were 0.32 V off, where 0.25 was allowed and predicting no change gives 0.44. That supports a large change's direction, and not its size. The other quantities are unchecked. No measured shift was compared for C. No measured shift was compared for Ga.", "limits": "There is no silicon channel, gate metal or fixed charge, and the layer was put at the interface by hand. The potentials have no explicit long-range electrostatics. PET-MAD's energies favour large dipoles more than r²SCAN's do, so it probably exaggerates differences between layers. The slab's free faces can set its gap. The melt's height is fixed by an assumed volume for each oxide, which the added thickness mostly repeats.", "note": "This is one small glass. Its step scatters from glass to glass by 0.6 to 1.2 V, depending on the layer, so only the mean of many is a prediction. A state's shares are as the DFT code divides it among the atoms, and another division would give other shares.", "zero_of_the_shifts": "The blank only adds HfO₂ to HfO₂, which should shift nothing, yet its vacuum step lies 0.26 ± 0.05 V from that of the stack with no layer, for an unknown cause. So the zero of these shifts is unsure by about that much, and those from the blank were mostly more negative than the measured ones.", "threshold_shift_of_all_cells_V": {"mean": 0.051, "standard_error": 0.082, "cells": 126, "mean_from_the_stack_with_no_layer": 0.314}, "r2SCAN": {"vacuum_step_hafnia_less_silica_eV": -1.539, "slab_gap_eV": 4.041, "highest_filled_state_shares": {"Si": 0.0, "O": 0.95, "Hf": 0.04, "Ga": 0.01, "C": 0.0}, "lowest_empty_state_shares": {"Si": 0.04, "O": 0.55, "Hf": 0.09, "Ga": 0.32, "C": 0.01}, "threshold_shift_V": 0.059, "largest_force_left_eV_per_angstrom": 1.923, "dopants": {"C": {"effective_coordination_number": 1.99, "oxygen_bond_angstrom": 1.17, "share_of_its_oxygens_on_Si": 0.0, "share_of_its_oxygens_on_Hf": 0.0}, "Ga": {"effective_coordination_number": 3.96, "oxygen_bond_angstrom": 1.856, "share_of_its_oxygens_on_Si": 0.26, "share_of_its_oxygens_on_Hf": 0.68}}, "Si_O_Si_bridges": 44, "oxygens_on_one_Si": 8, "O_O_bonds": 0}, "structure_from_the_learned_potentials": {"cell_angstrom": [10.5, 10.5, 29.0], "elements": "Si O Si O O O O O O Si O O Si O O O Si O O O Si O O O Si O O O O O Si O Si Si Si Si Si Si O O O O O Si Si O O O Si O O Si O Si Si O O Si O Si O O O O Si O O O O O Si O O Hf O O O O O O O O Hf Hf O Hf O O Hf O O O O O O O O O Hf Hf Hf Hf Hf Hf Hf O Hf O O O O O Hf Hf Hf Hf O O O Hf O O O Hf O O O Hf O O O O O Hf Hf O O O O Hf O Hf O O O O Ga C O O O C O Ga O O O Ga Ga Ga O Ga O O O", "tags": "001010011000010001111111000001010000111000110110110101100110010001101110211221221112112121212112221212111221111211212211222211222212122112121221111111111111111111111", "positions_angstrom": [[4.132, 8.754, 5.988], [2.688, 8.373, 5.287], [0.095, 8.118, 12.556], [7.721, 10.191, 6.35], [9.048, 7.606, 12.224], [3.812, 10.216, 6.596], [1.936, 1.716, 6.107], [4.959, 1.858, 10.133], [5.411, 9.465, 13.804], [5.612, 3.394, 6.7], [0.353, 2.418, 8.197], [10.269, 0.332, 6.703], [8.254, 7.881, 8.524], [9.516, 2.929, 10.382], [8.756, 3.938, 7.959], [3.432, 5.638, 8.407], [9.342, 2.672, 8.79], [2.829, 2.46, 11.231], [3.257, 8.831, 12.463], [7.08, 3.138, 10.773], [3.895, 8.878, 13.941], [3.944, 7.426, 14.709], [8.577, 3.559, 12.985], [1.598, 6.137, 10.158], [0.407, 1.832, 6.658], [3.043, 1.366, 8.376], [9.001, 9.326, 8.507], [4.945, 4.82, 6.277], [0.233, 7.231, 5.608], [0.881, 8.948, 11.334], [9.237, 6.753, 6.046], [3.116, 8.123, 9.9], [8.638, 3.799, 6.332], [2.546, 6.866, 9.032], [3.883, 5.871, 6.852], [1.753, 7.31, 6.134], [2.056, 5.986, 11.718], [8.475, 3.713, 11.388], [2.876, 0.066, 10.558], [9.83, 2.774, 5.831], [2.514, 5.866, 5.956], [5.71, 3.415, 8.304], [1.85, 4.503, 12.263], [1.569, 3.103, 15.288], [7.04, 8.724, 6.13], [5.125, 4.703, 10.337], [1.723, 1.664, 16.103], [8.46, 1.379, 8.312], [5.735, 3.266, 9.897], [2.623, 2.894, 14.043], [4.424, 7.41, 6.876], [7.958, 6.676, 11.395], [5.634, 8.903, 5.326], [5.013, 5.403, 11.787], [3.01, 3.414, 12.555], [9.16, 6.843, 7.669], [8.917, 5.226, 5.619], [3.385, 1.474, 10.014], [7.769, 7.449, 9.988], [3.354, 1.25, 6.808], [6.888, 8.104, 7.652], [0.137, 9.011, 13.908], [7.098, 3.296, 6.035], [4.581, 2.198, 6.296], [8.854, 0.055, 7.462], [1.838, 4.625, 16.095], [6.44, 6.266, 12.046], [1.863, 7.658, 7.753], [8.683, 5.285, 11.057], [4.516, 4.108, 12.707], [2.514, 9.1, 11.062], [8.114, 7.74, 5.384], [9.218, 1.433, 23.659], [7.012, 8.718, 18.268], [8.121, 4.966, 19.853], [6.409, 1.431, 23.709], [9.219, 4.935, 23.657], [5.779, 8.475, 16.615], [1.479, 3.182, 21.898], [3.974, 8.432, 23.66], [5.421, 8.34, 19.534], [5.44, 5.044, 19.593], [1.761, 8.474, 18.211], [0.013, 10.18, 23.286], [0.024, 3.14, 14.89], [4.332, 3.219, 19.595], [3.969, 1.438, 23.655], [0.444, 3.134, 18.066], [7.847, 1.432, 22.186], [5.402, 1.558, 20.123], [4.01, 6.681, 21.7], [2.898, 1.412, 20.024], [9.225, 8.434, 23.66], [6.016, 0.02, 18.326], [8.156, 2.942, 18.136], [3.966, 4.935, 23.661], [6.408, 4.931, 23.711], [4.004, 3.189, 21.7], [1.616, 4.706, 18.362], [5.263, 6.682, 23.286], [1.159, 9.99, 15.355], [2.598, 4.933, 22.184], [9.532, 3.086, 19.559], [9.492, 6.602, 19.511], [4.263, 6.694, 19.647], [6.729, 3.182, 21.897], [0.016, 6.682, 23.282], [0.144, 4.911, 19.813], [8.181, 6.816, 17.85], [8.488, 9.971, 17.956], [8.142, 8.372, 20.046], [9.255, 3.181, 21.703], [6.877, 4.658, 18.02], [1.737, 1.403, 18.222], [7.846, 4.932, 22.186], [4.401, 10.294, 19.633], [9.258, 10.181, 21.702], [1.16, 4.933, 23.708], [5.703, 3.014, 18.054], [9.541, 10.12, 19.579], [1.159, 1.431, 23.713], [6.416, 8.434, 23.712], [6.733, 10.181, 21.894], [5.259, 3.182, 23.284], [5.626, 5.791, 17.0], [6.05, 2.3, 14.592], [6.734, 6.684, 21.9], [5.266, 10.18, 23.284], [1.482, 10.183, 21.898], [4.009, 10.179, 21.703], [0.177, 8.397, 19.509], [9.259, 6.684, 21.7], [7.887, 4.734, 15.926], [2.602, 8.433, 22.186], [2.595, 1.433, 22.187], [8.189, 1.341, 20.089], [3.278, 6.954, 17.824], [1.485, 6.684, 21.892], [2.872, 5.012, 19.986], [0.009, 3.181, 23.286], [0.212, 1.26, 19.62], [7.851, 8.432, 22.187], [1.166, 8.431, 23.709], [2.851, 8.332, 20.042], [0.621, 0.998, 13.379], [0.702, 10.149, 17.421], [6.574, 8.925, 15.012], [6.67, 1.386, 14.887], [2.983, 9.936, 14.781], [9.918, 5.994, 15.004], [1.493, 8.093, 16.104], [10.159, 0.802, 12.748], [0.58, 6.449, 17.831], [6.822, 1.631, 18.793], [8.085, 8.06, 15.079], [2.965, 3.136, 18.134], [9.202, 0.605, 12.141], [8.353, 6.532, 15.954], [9.15, 4.234, 14.61], [4.534, 7.068, 16.387], [3.671, 6.322, 11.817], [0.951, 6.338, 15.897], [1.102, 6.84, 12.714], [7.331, 0.469, 15.216], [3.053, 10.154, 18.144]]}, "structure_after_r2SCAN": {"cell_angstrom": [10.5, 10.5, 29.0], "elements": "Si O Si O O O O O O Si O O Si O O O Si O O O Si O O O Si O O O O O Si O Si Si Si Si Si Si O O O O O Si Si O O O Si O O Si O Si Si O O Si O Si O O O O Si O O O O O Si O O Hf O O O O O O O O Hf Hf O Hf O O Hf O O O O O O O O O Hf Hf Hf Hf Hf Hf Hf O Hf O O O O O Hf Hf Hf Hf O O O Hf O O O Hf O O O Hf O O O O O Hf Hf O O O O Hf O Hf O O O O Ga C O O O C O Ga O O O Ga Ga Ga O Ga O O O", "tags": "001010011000010001111111000001010000111000110110110101100110010001101110211221221112112121212112221212111221111211212211222211222212122112121221111111111111111111111", "positions_angstrom": [[4.132, 8.754, 5.988], [2.688, 8.373, 5.287], [0.107, 8.084, 12.37], [7.721, 10.191, 6.35], [9.07, 7.58, 12.063], [3.812, 10.216, 6.596], [1.936, 1.716, 6.107], [4.992, 1.757, 10.115], [5.55, 8.962, 13.469], [5.612, 3.394, 6.7], [0.353, 2.418, 8.197], [10.269, 0.332, 6.703], [8.254, 7.881, 8.524], [9.592, 2.902, 10.366], [8.756, 3.938, 7.959], [3.432, 5.638, 8.407], [9.342, 2.672, 8.79], [2.823, 2.577, 10.989], [3.212, 8.665, 12.366], [7.141, 2.998, 10.623], [4.03, 8.44, 13.734], [4.101, 6.911, 14.37], [8.506, 3.156, 12.881], [1.588, 6.13, 10.145], [0.407, 1.832, 6.658], [3.043, 1.366, 8.376], [9.001, 9.326, 8.507], [4.945, 4.82, 6.277], [0.233, 7.231, 5.608], [0.906, 8.847, 11.132], [9.237, 6.753, 6.046], [3.197, 8.121, 9.82], [8.638, 3.799, 6.332], [2.546, 6.866, 9.032], [3.883, 5.871, 6.852], [1.753, 7.31, 6.134], [2.045, 5.919, 11.695], [8.469, 3.565, 11.344], [2.914, 0.064, 10.602], [9.83, 2.774, 5.831], [2.514, 5.866, 5.956], [5.71, 3.415, 8.304], [1.849, 4.462, 12.336], [1.582, 2.504, 14.991], [7.04, 8.724, 6.13], [5.183, 4.604, 10.366], [1.831, 1.037, 15.738], [8.46, 1.379, 8.312], [5.744, 3.172, 9.87], [2.607, 2.429, 13.72], [4.424, 7.41, 6.876], [7.944, 6.592, 11.363], [5.634, 8.903, 5.326], [5.008, 5.322, 11.788], [2.997, 3.313, 12.425], [9.16, 6.843, 7.669], [8.917, 5.226, 5.619], [3.407, 1.444, 9.969], [7.746, 7.307, 9.932], [3.354, 1.25, 6.808], [6.888, 8.104, 7.652], [0.19, 9.076, 13.66], [7.098, 3.296, 6.035], [4.581, 2.198, 6.296], [8.854, 0.055, 7.462], [1.922, 4.021, 15.731], [6.424, 6.21, 12.049], [1.863, 7.658, 7.753], [8.656, 5.166, 11.192], [4.474, 4.036, 12.71], [2.539, 9.063, 10.969], [8.114, 7.74, 5.384], [9.544, 0.726, 23.182], [7.269, 8.032, 17.847], [8.43, 4.288, 19.388], [6.735, 0.724, 23.232], [9.545, 4.228, 23.18], [6.066, 7.774, 16.149], [1.805, 2.475, 21.421], [4.3, 7.724, 23.183], [5.688, 7.682, 19.105], [5.776, 4.235, 19.361], [2.006, 7.808, 17.88], [0.339, 9.473, 22.809], [0.009, 2.462, 14.722], [4.619, 2.506, 19.141], [4.295, 0.731, 23.178], [0.702, 2.481, 17.647], [8.172, 0.726, 21.709], [5.697, 0.854, 19.622], [4.336, 5.974, 21.223], [3.204, 0.731, 19.573], [9.551, 7.727, 23.183], [6.255, -0.664, 17.808], [8.404, 2.296, 17.685], [4.292, 4.228, 23.184], [6.734, 4.224, 23.234], [4.33, 2.482, 21.223], [1.869, 4.074, 17.96], [5.589, 5.975, 22.809], [1.349, 9.496, 15.2], [2.924, 4.226, 21.707], [9.803, 2.426, 19.115], [9.792, 5.96, 19.081], [4.624, 5.927, 19.079], [7.055, 2.475, 21.42], [0.342, 5.975, 22.805], [0.439, 4.239, 19.415], [8.439, 6.206, 17.449], [8.725, 9.296, 17.483], [8.438, 7.713, 19.58], [9.581, 2.474, 21.226], [7.137, 4.012, 17.722], [1.985, 0.78, 17.899], [8.172, 4.226, 21.709], [4.68, 9.58, 19.151], [9.584, 9.474, 21.225], [1.485, 4.226, 23.23], [5.956, 2.378, 17.565], [9.844, 9.474, 19.068], [1.485, 0.724, 23.236], [6.741, 7.727, 23.235], [7.058, 9.474, 21.417], [5.584, 2.476, 22.807], [5.682, 5.43, 17.207], [5.872, 1.639, 14.074], [7.06, 5.976, 21.422], [5.592, 9.474, 22.807], [1.808, 9.476, 21.421], [4.335, 9.472, 21.226], [0.461, 7.715, 19.171], [9.585, 5.977, 21.223], [7.849, 4.262, 15.654], [2.927, 7.726, 21.709], [2.921, 0.726, 21.71], [8.463, 0.636, 19.583], [3.359, 6.262, 17.355], [1.811, 5.977, 21.415], [3.197, 4.353, 19.499], [0.335, 2.474, 22.809], [0.491, 0.659, 19.294], [8.176, 7.726, 21.71], [1.491, 7.724, 23.232], [3.177, 7.626, 19.568], [0.494, 1.129, 12.25], [0.85, 9.546, 17.265], [6.798, 8.409, 14.582], [6.58, 0.811, 14.425], [3.223, 9.403, 14.751], [10.023, 5.348, 14.732], [1.538, 7.527, 15.746], [9.936, 0.703, 11.961], [0.748, 5.793, 17.454], [7.093, 0.936, 18.275], [8.314, 7.537, 14.665], [3.208, 2.482, 17.693], [8.878, 0.269, 11.666], [8.503, 6.025, 15.584], [9.196, 3.633, 14.475], [4.711, 6.499, 16.039], [3.663, 6.226, 11.716], [1.086, 5.755, 15.546], [1.084, 6.802, 12.665], [7.346, 0.002, 14.822], [3.28, 9.48, 17.696]]}, "run_times": ["melt and quench of 2 cells with the learned potential PET-MAD, 64 runs (165 atoms): 2,053 to 5,381 s each on 4 vCPUs (AMD EPYC, Intel Xeon).", "r²SCAN relaxation, 126 runs (165 atoms): 139 to 1,157 s each on 16 vCPUs (AMD EPYC, Intel Xeon).", "HSE06 single point, 4 runs (165 atoms): 400 to 751 s each on 16 vCPUs (AMD EPYC, Intel Xeon)."]}